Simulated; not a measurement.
{"formula": "TiFe4Ir", "space_group": "F-43m", "property": "magnetic ground state among collinear orders", "method": {"name": "r²SCAN", "program": "dft", "known_error": "On metals of V to Ni other than oxides and halides in our tests, it told rightly whether a magnet has a net moment or is an antiferromagnet in 82 of 96, made strong magnets' net moments 14% too large on average, and gave moments to 13 of 22 that have no magnetic order. Its competing phases and elements may have used any of our builds. Put on one zero, their energies agreed within 0.13 meV per atom in nine of ten, but about one magnetic run in fifty ended in another state."}, "notes": ["The moments are spins alone, and a site's is that within a sphere whose radius is about 0.4 of its atom's shortest bond.", "The values with spin–orbit coupling rest on a further run, with no atom moved and the spins started along c. All the others leave it out.", "Moments that are too large can reverse the polarisation's sign, as they do in iron.", "r²SCAN puts the magnetic metals Cr, Fe and Co too low in energy beside many of their compounds, so one that has been made can seem unstable, most of all where that element is among its competing phases.", "In our tests r²SCAN made most magnetic metals' net moments too large, a few by over half. A weak moment can be several times too large, and even a large one may not be real.", "The magnetic orders were compared without spin–orbit coupling, which is strong on Ir, and can change which is lowest."], "caution": "Some of these results are doubtful; see the notes after them.", "structure": {"cell": {"a": 6.754}, "sites": [["Ti", "4a", 0, 0, 0], ["Fe", "16e", 0.6247, 0.6247, 0.6247], ["Ir", "4c", 0.25, 0.25, 0.25]], "relaxed_in": "r²SCAN", "starting_structure": "a calculated one from the Alexandria database"}, "values": {"magnetic_order": "ferrimagnetic", "kind_of_order_is_decided_in_this_method": true, "net_moment_μB_per_formula_unit": 10.17, "magnetisation_T": 1.54, "site_moments_μB": {"Ti": -0.81, "Fe": 2.7, "Ir": 0.8}, "spin_polarisation_at_fermi_level_percent": -59, "with_spin_orbit": {"sizes_of_spin_moments_μB": {"Ti": 0.78, "Fe": 2.71, "Ir": 0.82}, "net_spin_moment_μB_per_formula_unit": 10.26}, "without_it_on_the_same_k_points": {"sizes_of_spin_moments_μB": {"Ti": 0.79, "Fe": 2.72, "Ir": 0.85}, "net_spin_moment_μB_per_formula_unit": 10.32}, "list_of_orders": [{"order": "parallel spins on Fe with Ti opposed", "energy_meV_per_magnetic_atom": 0}, {"order": "spins opposed in 1/4 of the Fe–Fe pairs at 2.39 Å and half at 4.14 Å", "energy_meV_per_magnetic_atom": 132}, {"order": "spins opposed in 1/3 of the Fe–Fe pairs at 2.39 Å and 2/3 at 4.14 Å", "energy_meV_per_magnetic_atom": 169}, {"order": "spins opposed in 2/3 of the Fe–Fe pairs at 2.39 Å and 1/3 at 4.14 Å", "energy_meV_per_magnetic_atom": 357}]}, "ground_state": {"method": "r²SCAN", "program": "dft", "energy_above_hull_meV_per_atom": 116}, "notes_on_the_results": {"notes": ["By their coarse meshes of k-points, the list's energies can be several meV off.", "The polarisation is averaged over about 0.1 eV, and is negative since it favours the minority spin.", "This is the lowest state found from nine collinear starts. The list's distances and energies, per Fe, are from rougher runs with fewer k-points, on the structure relaxed from parallel spins. With the two compared states relaxed and with the full k-points, the best other state whose large spins aren't parallel lies 124 meV per Fe higher. The list leaves out further states, from +241 up."]}}